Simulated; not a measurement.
{"formula": "CsMnCr(CN)6", "space_group": "F-43m", "property": "phonon spectrum", "method": {"name": "harmonic phonons by finite displacements in r²SCAN", "program": "Our DFT code for the forces and phonopy 4.13 for the interpolation, with our own scripts for the force constants and sums", "known_error": "In our tests of r²SCAN, 11 of 136 crystals with a measured structure had an imaginary mode, and in 7 crystals whose lowest mode was at 20i to 73i cm⁻¹, VASP's lay within 9 cm⁻¹ of it."}, "notes": ["The force constants are from frozen waves at 3 distinct wavevectors, on a superlattice that is at least 15 Å across.", "The LO–TO splitting is from Born charges and ε∞ found by perturbation theory in our DFT code with PBEsol+U, on the crystal as relaxed in PBEsol+U, with a U of 2.8 eV on Cr and 3.9 eV on Mn, so the longitudinal modes and the highest frequency are less sure than the rest.", "The zone's boundary is listed only where a wave doubles the cell.", "The forces are those of its calculated ferrimagnetic order at 0 K.", "The dispersion's lines are in the reciprocal axes of the conventional cell, and run from Γ up to the wave that doubles the primitive cell. A point with * is interpolated, which is least sure for the lowest branches, and can make a real mode imaginary. At ζ = 0 the longitudinal modes have their shift for that direction.", "A negative frequency is an imaginary one.", "The remaining notes are on the crystal's structure and ground state.", "r²SCAN can choose the wrong magnetic order, or give one to a crystal that really has none."], "caution": "Some of these results are doubtful; see the notes after them.", "values": {"has_imaginary_modes": true, "most_imaginary_frequency_cm-1": -31, "most_imaginary_at": "Γ", "highest_frequency_cm-1": 2202, "optical_frequencies_at_gamma_cm-1": [-31, -31, -31, 26, 26, 26, 109, 109, 109, 160, 160, 160, 190, 190, 190, 208, 208, 208, 266, 266, 266, 340, 340, 340, 352, 352, 352, 396, 396, 396, 397, 397, 440, 483, 483, 483, 2194, 2194, 2194, 2196, 2196, 2202], "frequencies_at_zone_boundary_cm-1": {"X": [-30, 21, 21, 34, 41, 41, 64, 68, 68, 110, 116, 116, 142, 143, 143, 152, 152, 193, 195, 195, 196, 266, 294, 294, 339, 340, 340, 365, 365, 377, 388, 388, 397, 398, 403, 443, 475, 479, 479, 2193, 2193, 2194, 2196, 2198, 2201], "L": [22, 22, 30, 51, 51, 51, 86, 94, 94, 122, 122, 129, 132, 132, 142, 157, 157, 184, 184, 187, 207, 269, 273, 273, 339, 347, 347, 359, 359, 377, 388, 388, 391, 418, 418, 425, 473, 473, 499, 2192, 2192, 2197, 2198, 2198, 2199]}, "dispersion_cm-1": {"(ζ, 0, 0)": {"ζ = 0": [-31, -31, -31, 0, 0, 0, 26, 26, 40, 109, 109, 109, 160, 160, 185, 190, 190, 190, 208, 208, 210, 266, 266, 266, 339, 339, 339, 352, 352, 361, 396, 396, 396, 397, 397, 440, 483, 483, 491, 2194, 2194, 2195, 2196, 2196, 2202], "ζ = 1/2*": [-29, 15, 15, 32, 32, 33, 43, 43, 107, 107, 110, 111, 149, 156, 156, 174, 174, 183, 193, 202, 202, 266, 278, 278, 339, 341, 341, 359, 359, 363, 392, 392, 396, 397, 421, 428, 481, 481, 487, 2193, 2193, 2193, 2196, 2199, 2201], "ζ = 1": [-30, 21, 21, 34, 41, 41, 64, 68, 68, 110, 116, 116, 142, 143, 143, 152, 152, 193, 195, 195, 196, 266, 294, 294, 339, 340, 340, 365, 365, 377, 388, 388, 397, 398, 403, 443, 475, 479, 479, 2193, 2193, 2194, 2196, 2198, 2201]}, "(ζ, ζ, 0)": {"ζ = 0": [-31, -31, -31, 0, 0, 0, 26, 26, 40, 109, 109, 109, 160, 160, 185, 190, 190, 190, 208, 208, 210, 266, 266, 266, 339, 339, 339, 352, 352, 361, 396, 396, 396, 397, 397, 440, 483, 483, 491, 2194, 2194, 2195, 2196, 2196, 2202], "ζ = 1/2*": [22, 24, 28, 38, 40, 47, 52, 89, 104, 110, 111, 126, 140, 145, 150, 157, 172, 175, 178, 196, 202, 271, 275, 280, 339, 345, 345, 356, 364, 369, 389, 391, 394, 413, 417, 424, 472, 479, 493, 2192, 2193, 2194, 2198, 2199, 2199], "ζ = 1": [-30, 21, 21, 34, 41, 41, 64, 68, 68, 110, 116, 116, 142, 143, 143, 152, 152, 193, 195, 195, 196, 266, 294, 294, 339, 340, 340, 365, 365, 377, 388, 388, 397, 398, 403, 443, 475, 479, 479, 2193, 2193, 2194, 2196, 2198, 2201]}, "(ζ, ζ, ζ)": {"ζ = 0": [-31, -31, -31, 0, 0, 0, 26, 26, 40, 109, 109, 109, 160, 160, 185, 190, 190, 190, 208, 208, 210, 266, 266, 266, 339, 339, 339, 352, 352, 361, 396, 396, 396, 397, 397, 440, 483, 483, 491, 2194, 2194, 2195, 2196, 2196, 2202], "ζ = 1/4*": [21, 21, 21, 24, 24, 31, 59, 59, 76, 100, 111, 111, 155, 155, 176, 176, 176, 187, 192, 192, 208, 268, 270, 270, 339, 343, 343, 355, 355, 367, 393, 393, 395, 407, 407, 433, 478, 478, 496, 2193, 2193, 2196, 2197, 2197, 2200], "ζ = 1/2": [22, 22, 30, 51, 51, 51, 86, 94, 94, 122, 122, 129, 132, 132, 142, 157, 157, 184, 184, 187, 207, 269, 273, 273, 339, 347, 347, 359, 359, 377, 388, 388, 391, 418, 418, 425, 473, 473, 499, 2192, 2192, 2197, 2198, 2198, 2199]}}, "density_of_states": {"bin_width_cm-1": 200, "percent_of_modes": [44, 29, 13, 0, 0, 0, 0, 0, 0, 0, 12, 1], "percent_imaginary": 0.8}, "mean_frequency_cm-1": null, "zero_point_energy_meV_per_atom": null, "vibrational_entropy_J_per_K_mol_atoms": null, "isochoric_heat_capacity_J_per_K_mol_atoms": null}, "structure": {"cell": {"a": 10.797}, "sites": [["Cs", "4a", 0, 0, 0], ["Mn", "4c", 0.25, 0.25, 0.25], ["Cr", "4d", 0.75, 0.75, 0.75], ["C", "24g", 0.5609, 0.25, 0.25], ["N", "24g", 0.0466, 0.25, 0.25]], "relaxed_in": "r²SCAN", "starting_structure": "a calculated one from the Materials Project"}, "ground_state": {"method": "r²SCAN", "program": "our DFT code", "energy_above_hull_meV_per_atom": 244, "magnetic_order": "ferrimagnetic"}, "notes_on_the_results": {"notes": ["There are imaginary modes at 2 of the 3 wavevectors that were calculated. The lowest calculated mode is 31i cm⁻¹ at Γ. It has 76% of its kinetic energy on N and 24% on C. N moves furthest. So the crystal would distort at 0 K, unless zero-point motion prevents it. Heat can make such a structure stable, which harmonic phonons can't show.", "The optical frequencies at Γ are without the shift of the longitudinal modes, which takes none above the highest.", "The sums over the modes don't count as values, since they need every mode to be real. With every imaginary mode, which is 0.8% of all, taken as a real one of the same size, the sums over the zone give a mean frequency of 495 cm⁻¹, a zero-point energy of 92.1 meV per atom, and at 298 K an entropy of 27.5 and a heat capacity of 18.9 J/(K·mol of atoms). The lowest gap in the spectrum runs from 210 to 266 cm⁻¹.", "The remaining notes are on the crystal's structure and ground state.", "Without a U, the gap in r²SCAN of a compound with moments on an open d shell can be several times too narrow."]}, "run_times": {"this_property": ["Our DFT code, r²SCAN single point (15 atoms, 4×4×4 k-mesh, spin-polarised): 34 s on 4 vCPUs (Intel Xeon).", "Our DFT code, r²SCAN single point, 25 runs (spin-polarised): from 13 s (15 atoms, 4×4×4 k-mesh) to 1.8 min (30 atoms, 32 k-points) on 16 vCPUs, summing to 16 min.", "Our DFT code, PBEsol+U single point (15 atoms, 3×3×3 k-mesh, spin-polarised): 11 s on 4 vCPUs (Intel Xeon).", "Our DFT code, PBEsol+U relaxation (15 atoms, 3×3×3 k-mesh, spin-polarised, 6 steps): 22 s on 4 vCPUs (Intel Xeon).", "Our DFT code, PBEsol+U relaxation (15 atoms, 5×5×5 k-mesh, spin-polarised, 2 steps): 7 s on 16 vCPUs (Intel Xeon).", "Our DFT code, PBEsol+U single point with band energies, 2 runs (15 atoms, 5×5×5 k-mesh, spin-polarised): 15 s (bands at 5 k-points) and 32 s (bands at 23 k-points) on 4 vCPUs (Intel Xeon).", "Our DFT code, PBEsol+U DFPT permittivity and Born charges with their ground state (15 atoms, 4×4×4 k-mesh, further k-points of its own for the field's response, spin-polarised): 30 s on 16 vCPUs (Intel Xeon).", "phonopy, phonon spectrum and thermal properties from given force constants (15 atoms): 4 s on 4 vCPUs (Intel Xeon).", "phonopy, phonon density of states from given force constants (15 atoms): 2 s on 4 vCPUs (Intel Xeon).", "phonopy, phonon dispersion from given force constants (15 atoms): 2 s on 4 vCPUs (Intel Xeon).", "Together these used 4.5 vCPU-hours."]}}